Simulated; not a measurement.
{"formula": "TiIr3Ga2", "space_group": "Cmmm", "property": "plasma frequency and Fermi velocity", "method": {"name": "r²SCAN", "program": "The DFT code and BoltzTraP2 26.3.1", "known_error": "In our tests on 28 metals, its plasma frequencies missed the measured ones by 13% in the median and were mostly too high, most of all in the magnets Fe and FeSn, at 1.7 and 2.6 times the measured."}, "notes": ["BoltzTraP2 interpolated the bands from 3702 irreducible k-points. The sums over the Fermi surface are at 300 K, without spin–orbit coupling. The plasma frequency is Drude's, unscreened. All electrons are taken to have one mean free path λ, which isn't calculated. Correlations that make electrons heavier are left out.", "These are the figures of the magnetic order that is given, and can change much with that order."], "caution": "The crystal's structure or ground state is in some doubt; see the notes after the results.", "values": {"plasma_frequency_eV": 3.21, "rms_fermi_velocity_1e5_m_per_s": 4.11, "resistivity_times_mean_free_path_1e-16_ohm_m2": 22.9, "lowest_plasma_frequency_eV": 0.99, "highest_plasma_frequency_eV": 4.02, "resistivity_times_mean_free_path_along_best_axis_1e-16_ohm_m2": 15.0, "resistivity_times_mean_free_path_along_worst_axis_1e-16_ohm_m2": 158, "spin_polarisation_of_current_percent": 53}, "structure": {"cell": {"a": 4.415, "b": 13.248, "c": 5.85}, "sites": [["Ti", "4i", 0, 0.1633, 0], ["Ir", "4k", 0, 0, 0.2546], ["Ir", "8n", 0, 0.3323, 0.2503], ["Ga", "2b", 0.5, 0, 0], ["Ga", "2c", 0.5, 0, 0.5], ["Ga", "4j", 0, 0.168, 0.5]], "relaxed_in": "r²SCAN", "starting_structure": "a calculated one from the Alexandria database"}, "ground_state": {"method": "r²SCAN", "program": "dft", "energy_above_hull_meV_per_atom": 89, "magnetic_order": "ferromagnetic", "kind_of_order_is_decided_in_this_method": false}, "notes_on_the_results": {"notes": ["The plasma frequency is 4.02 eV along a, 3.70 along b and 0.99 along c, with a root mean square of 3.21.", "The resistivity times λ is 15.0 × 10⁻¹⁶ Ω m² along a, 17.3 along b and 158 along c, with a harmonic mean of 22.9.", "The mean plasma frequency is 2.81 eV for the majority spin and 1.55 eV for the minority spin, which add in squares. In these sums the two spins have 0.21 and 0.12 states per eV and atom, with root-mean-square velocities of 4.48 and 3.33 × 10⁵ m/s. With one relaxation time, the current's spin polarisation is 53%, in favour of the majority spin.", "The remaining notes are on the crystal's structure and ground state.", "The magnetic order is undecided, since the lowest states are too close to rank with confidence. DFT often gives a metal weak moments that the real one lacks, so this one's may not be real.", "Spin–orbit coupling takes the ground state's density of states at the Fermi level from 0.35 to 0.55 per eV per atom. So large a change may come from a sharp peak, and is then unreliable.", "Spin–orbit coupling takes the ground state's largest spin moment from 0.28 to 0.17 μB."]}, "run_times": {"this_property": ["r²SCAN single point with band energies, 17 runs (12 atoms, 576 k-points, spin-polarised): from 24 s (bands at 529 k-points) to 81 s (bands at 456 k-points) on 16 vCPUs, summing to 17 min.", "BoltzTraP2, band interpolation and Boltzmann transport, 4 runs (12 atoms, 12 bands): from 7 s (88 irreducible k-points) to 14 s (1,368 irreducible k-points) on 4 vCPUs (Intel Xeon), summing to 35 s.", "BoltzTraP2, band interpolation and Boltzmann transport (12 atoms, 12 bands, 3,702 irreducible k-points): 49 s on 32 vCPUs (AMD EPYC).", "Together these used 4.9 vCPU-hours."]}}